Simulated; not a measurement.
{"series": "AlN with 8 Zn on cation sites and 8 X on cation sites, in a cell of 48 formula units, as a film at +1% strain", "what_changes": "the element X", "about": "These values are gathered from the members' own records, and the series may have further members that aren't given here. A pair of members is compared in the methods that have both. The methods disagree on it if two put it in opposite orders, each by more than any stated margin, and it's otherwise too close to tell if one is within that margin. Signs are counted likewise. A percentage is null where the mean size is within the margin. Agreement between methods doesn't show that they're right.", "quantities": [{"quantity": "the wurtzite phase's gap, in eV", "methods_and_checks": ["DFT, from structures that the learned potential PET-MAD proposed. Each semilocal functional has its own relaxations, and any other method is a single point on those of r²SCAN+rVV10. A film is a bulk cell, strained from its own composition's stress-free wurtzite phase. The gap counts a defect's level. The nearest checks against measurements follow. The HSE06 gap, against AlScN, AlBN, AlYN and ZnMgO films: 12% off on 13 values (mark 10%); the changes are 39% off; 7 of 8 go the right way. This missed our marks."], "members": [{"member": "Ti", "r²SCAN+rVV10": 1.62, "r²SCAN": 1.63, "PBEsol": 1.4, "LDA": 1.36, "HSE06": 2.55}, {"member": "Zr", "r²SCAN+rVV10": 2.14, "r²SCAN": 2.17, "PBEsol": 1.81, "LDA": 1.75, "HSE06": 2.97}, {"member": "Hf", "r²SCAN+rVV10": 2.46, "r²SCAN": 2.49, "PBEsol": 2.07, "LDA": 2.02, "HSE06": 3.28}, {"member": "Si", "r²SCAN+rVV10": 3.05, "r²SCAN": 3.06, "PBEsol": 2.48, "LDA": 2.72, "HSE06": 3.92}], "agreement": {"margin": 0.03, "all methods": {"on_each_member's_sign": {"agree": 4, "disagree": 0}, "on_each_pair's_order": {"agree": 6, "disagree": 0}}, "r²SCAN against r²SCAN+rVV10": {"on_each_member's_sign": {"agree": 4, "disagree": 0}, "on_each_pair's_order": {"agree": 6, "disagree": 0}, "mean_difference": 0.02, "mean_absolute_difference_as_percent_of_the_mean_size": 0.9, "mean_absolute_difference_in_changes_between_members_as_percent_of_their_mean_size": 1.7}, "PBEsol against r²SCAN+rVV10": {"on_each_member's_sign": {"agree": 4, "disagree": 0}, "on_each_pair's_order": {"agree": 6, "disagree": 0}, "mean_difference": -0.378, "mean_absolute_difference_as_percent_of_the_mean_size": 16.3, "mean_absolute_difference_in_changes_between_members_as_percent_of_their_mean_size": 24.1}, "LDA against r²SCAN+rVV10": {"on_each_member's_sign": {"agree": 4, "disagree": 0}, "on_each_pair's_order": {"agree": 6, "disagree": 0}, "mean_difference": -0.355, "mean_absolute_difference_as_percent_of_the_mean_size": 15.3, "mean_absolute_difference_in_changes_between_members_as_percent_of_their_mean_size": 13.0}, "HSE06 against r²SCAN+rVV10": {"on_each_member's_sign": {"agree": 4, "disagree": 0}, "on_each_pair's_order": {"agree": 6, "disagree": 0}, "mean_difference": 0.862, "mean_absolute_difference_as_percent_of_the_mean_size": 37.2, "mean_absolute_difference_in_changes_between_members_as_percent_of_their_mean_size": 8.0}}}, {"quantity": "the barrier to uniform reversal by the layered hexagonal structure, in meV per formula unit", "methods_and_checks": ["DFT, from structures that the learned potential PET-MAD proposed. Each semilocal functional has its own relaxations, and any other method is a single point on those of r²SCAN+rVV10. A film is a bulk cell, strained from its own composition's stress-free wurtzite phase. A barrier is its top over the starting state, so it leaves out the larger climb from any lower structure on the way. Barriers have no measured values. The nearest checks against measurements follow, for r²SCAN+rVV10. The steepest slope of a uniform reversal's energy against its polarisation, in stress-free cells, against alloy films' coercive fields: 4.0 times as large on 9 values (mark 50%). This missed our marks. In clamped AlScN it's 6 times. Films switch by nuclei and moving walls. That slope's relative changes, against those of coercive fields: the changes are 39% off; 12 of 14 go the right way. This met our marks."], "members": [{"member": "Ti", "r²SCAN+rVV10": 261.0, "r²SCAN": 269.1, "PBEsol": 228.5, "LDA": 228.5, "HSE06": 265.8}, {"member": "Zr", "r²SCAN+rVV10": 254.5, "r²SCAN": 260.5, "PBEsol": 220.1, "LDA": 224.1, "HSE06": 253.3}, {"member": "Hf", "r²SCAN+rVV10": 255.6, "r²SCAN": 262.4, "PBEsol": 224.6, "LDA": 227.7, "HSE06": 261.7}, {"member": "Si", "r²SCAN+rVV10": 445.1, "r²SCAN": 449.5, "PBEsol": 405.4, "LDA": 415.8, "HSE06": 446.5}], "agreement": {"margin": 2.0, "all methods": {"on_each_member's_sign": {"agree": 4, "disagree": 0}, "on_each_pair's_order": {"agree": 4, "disagree": 0, "too_close_to_tell": 2}}, "r²SCAN against r²SCAN+rVV10": {"on_each_member's_sign": {"agree": 4, "disagree": 0}, "on_each_pair's_order": {"agree": 5, "disagree": 0, "too_close_to_tell": 1}, "mean_difference": 6.32, "mean_absolute_difference_as_percent_of_the_mean_size": 2.1, "mean_absolute_difference_in_changes_between_members_as_percent_of_their_mean_size": 2.1}, "PBEsol against r²SCAN+rVV10": {"on_each_member's_sign": {"agree": 4, "disagree": 0}, "on_each_pair's_order": {"agree": 5, "disagree": 0, "too_close_to_tell": 1}, "mean_difference": -34.4, "mean_absolute_difference_as_percent_of_the_mean_size": 11.3, "mean_absolute_difference_in_changes_between_members_as_percent_of_their_mean_size": 4.9}, "LDA against r²SCAN+rVV10": {"on_each_member's_sign": {"agree": 4, "disagree": 0}, "on_each_pair's_order": {"agree": 4, "disagree": 0, "too_close_to_tell": 2}, "mean_difference": -30.0, "mean_absolute_difference_as_percent_of_the_mean_size": 9.9, "mean_absolute_difference_in_changes_between_members_as_percent_of_their_mean_size": 2.6}, "HSE06 against r²SCAN+rVV10": {"on_each_member's_sign": {"agree": 4, "disagree": 0}, "on_each_pair's_order": {"agree": 5, "disagree": 0, "too_close_to_tell": 1}, "mean_difference": 2.77, "mean_absolute_difference_as_percent_of_the_mean_size": 1.1, "mean_absolute_difference_in_changes_between_members_as_percent_of_their_mean_size": 4.4}}}, {"quantity": "the barrier on the lowest free path found, in meV per formula unit", "methods_and_checks": ["DFT, from structures that the learned potential PET-MAD proposed. Each semilocal functional has its own relaxations, and any other method is a single point on those of r²SCAN+rVV10. A film is a bulk cell, strained from its own composition's stress-free wurtzite phase. A barrier is its top over the starting state, so it leaves out the larger climb from any lower structure on the way. On a free path the rows of atoms needn't reverse in step, so its barrier depends on the cell's size. The main method is r²SCAN+rVV10. The other methods have only the saddle that is highest in the main one. Barriers have no measured values. The nearest checks against measurements follow, for r²SCAN+rVV10. The steepest slope of a uniform reversal's energy against its polarisation, in stress-free cells, against alloy films' coercive fields: 4.0 times as large on 9 values (mark 50%). This missed our marks. In clamped AlScN it's 6 times. Films switch by nuclei and moving walls. That slope's relative changes, against those of coercive fields: the changes are 39% off; 12 of 14 go the right way. This met our marks."], "members": [{"member": "Ti", "r²SCAN+rVV10": 77.1, "r²SCAN": 74.7, "PBEsol": 71.2, "LDA": 73.7, "HSE06": 74.4}, {"member": "Zr", "r²SCAN+rVV10": 67.1, "r²SCAN": 65.7, "PBEsol": 62.5, "LDA": 63.7, "HSE06": 65.7}, {"member": "Hf", "r²SCAN+rVV10": 70.5, "r²SCAN": 69.0, "PBEsol": 65.9, "LDA": 67.3, "HSE06": 69.0}, {"member": "Si", "r²SCAN+rVV10": 91.0, "r²SCAN": 87.9, "PBEsol": 88.1, "LDA": 91.3, "HSE06": 88.9}], "agreement": {"margin": 2.0, "all methods": {"on_each_member's_sign": {"agree": 4, "disagree": 0}, "on_each_pair's_order": {"agree": 6, "disagree": 0}}, "r²SCAN against r²SCAN+rVV10": {"on_each_member's_sign": {"agree": 4, "disagree": 0}, "on_each_pair's_order": {"agree": 6, "disagree": 0}, "mean_difference": -2.1, "mean_absolute_difference_as_percent_of_the_mean_size": 2.7, "mean_absolute_difference_in_changes_between_members_as_percent_of_their_mean_size": 7.7}, "PBEsol against r²SCAN+rVV10": {"on_each_member's_sign": {"agree": 4, "disagree": 0}, "on_each_pair's_order": {"agree": 6, "disagree": 0}, "mean_difference": -4.5, "mean_absolute_difference_as_percent_of_the_mean_size": 5.9, "mean_absolute_difference_in_changes_between_members_as_percent_of_their_mean_size": 11.5}, "LDA against r²SCAN+rVV10": {"on_each_member's_sign": {"agree": 4, "disagree": 0}, "on_each_pair's_order": {"agree": 6, "disagree": 0}, "mean_difference": -2.42, "mean_absolute_difference_as_percent_of_the_mean_size": 3.4, "mean_absolute_difference_in_changes_between_members_as_percent_of_their_mean_size": 14.4}, "HSE06 against r²SCAN+rVV10": {"on_each_member's_sign": {"agree": 4, "disagree": 0}, "on_each_pair's_order": {"agree": 6, "disagree": 0}, "mean_difference": -1.92, "mean_absolute_difference_as_percent_of_the_mean_size": 2.5, "mean_absolute_difference_in_changes_between_members_as_percent_of_their_mean_size": 5.7}}}, {"quantity": "the polarisation that reverses by the layered hexagonal structure, in μC/cm²", "methods_and_checks": ["DFT, from structures that the learned potential PET-MAD proposed. Each semilocal functional has its own relaxations, and any other method is a single point on those of r²SCAN+rVV10. A film is a bulk cell, strained from its own composition's stress-free wurtzite phase. The nearest checks against measurements follow, for r²SCAN+rVV10. The polarisation, against the remanent one of AlScN, AlBN, AlYN, AlGdN, GaScN and ZnMgO films: 7% off on 15 values (mark 10%); the changes are 37% off; 6 of 6 go the right way. This met our marks."], "members": [{"member": "Ti", "r²SCAN+rVV10": 123.7, "r²SCAN": 123.8, "PBEsol": 122.7, "LDA": 124.2}, {"member": "Zr", "r²SCAN+rVV10": 113.3, "r²SCAN": 113.5, "PBEsol": 111.8, "LDA": 112.9}, {"member": "Hf", "r²SCAN+rVV10": 114.8, "r²SCAN": 115.0, "PBEsol": 113.6, "LDA": 114.9}, {"member": "Si", "r²SCAN+rVV10": 133.8, "r²SCAN": 133.5, "PBEsol": 132.8, "LDA": 135.1}], "agreement": {"margin": 0.3, "all methods": {"on_each_member's_sign": {"agree": 4, "disagree": 0}, "on_each_pair's_order": {"agree": 6, "disagree": 0}}, "r²SCAN against r²SCAN+rVV10": {"on_each_member's_sign": {"agree": 4, "disagree": 0}, "on_each_pair's_order": {"agree": 6, "disagree": 0}, "mean_difference": 0.05, "mean_absolute_difference_as_percent_of_the_mean_size": 0.2, "mean_absolute_difference_in_changes_between_members_as_percent_of_their_mean_size": 2.3}, "PBEsol against r²SCAN+rVV10": {"on_each_member's_sign": {"agree": 4, "disagree": 0}, "on_each_pair's_order": {"agree": 6, "disagree": 0}, "mean_difference": -1.18, "mean_absolute_difference_as_percent_of_the_mean_size": 1.0, "mean_absolute_difference_in_changes_between_members_as_percent_of_their_mean_size": 2.4}, "LDA against r²SCAN+rVV10": {"on_each_member's_sign": {"agree": 4, "disagree": 0}, "on_each_pair's_order": {"agree": 6, "disagree": 0}, "mean_difference": 0.375, "mean_absolute_difference_as_percent_of_the_mean_size": 0.5, "mean_absolute_difference_in_changes_between_members_as_percent_of_their_mean_size": 7.8}}}]}